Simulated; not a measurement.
{"fragment": "TaCpN(CO)", "formula": "TaC6H5NO", "abbreviations": {"Cp": "cyclopentadienyl, C5H5"}, "face": "ε-TaN(10-11)", "about": "Part of a network of reactions for the thermal atomic layer deposition of TaN on itself. The slab was cut from the crystal at rev-vdW-DF2's lattice (a = 5.210, c = 2.913 Å), and is 9.2 Å thick, with its lowest 58% of atoms held and N outermost. In rev-vdW-DF2 it had the lowest surface energy of 12 endings with the film's own formula, of 4 low-index faces that aren't polar, each in its smallest cell. In rev-vdW-DF2's tests of this slab with Cl, CO and an adatom, a finer k-mesh than the energies' moved an energy of adsorption by up to 0.02 eV (0.7%), a wider cell (where the site was the same) by 0.006 eV (0.3%), and more held layers by 0.03 eV (1.1%), where the percentages are of those energies' mean size. Vibrations are taken on a rigid slab, so by the reduced mass the stretch of a bond to one of its N, other than H's, can be a quarter or more too low. The film is taken to be this form of the crystal, though it may grow in another, or be amorphous.", "method": "Plane-wave PAW DFT. rev-vdW-DF2 made the structures and vibrations, from starts that learned potentials proposed, and r²SCAN+rVV10, optB88-vdW and RPBE are single points on those structures. optB88-vdW is close kin to rev-vdW-DF2, so their agreement shows little, and RPBE has no dispersion, so it binds large fragments too weakly. A star marks what is adsorbed. Each fragment is alone in its cell on a clean face, where a film that grows is crowded and rough. Energies are electronic, with no zero-point energy unless they say so. The slab is Ta48N48, with its lowest 56 atoms held, in a cell of 1.12 nm² by 27.5 Å, with a dipole correction. Its k-mesh is 2×2 shifted for structures and 3×3 shifted for energies, which are extrapolated from a Gaussian smearing of 0.2 eV. Each energy had a search for lower electronic states. rev-vdW-DF2's also tested for a magnet, and the other methods have spin only where it found one. Free molecules and solids were relaxed in rev-vdW-DF2 too, in cells and meshes of their own, and each method has one cutoff for them and the slab. Atoms count as bonded within 1.22 times the sum of their covalent radii plus 0.1 Å, and hollows of different stacking aren't told apart. Wavenumbers are with the slab held still, so by the reduced mass the stretch of a bond to one of its atoms is too low, by up to about half where that atom is much the lighter.", "search": "The learned potential PET-MAD relaxed 112 starts, which were made by docking it at random sites. It then tried 96 changes to the lowest. Another learned potential relaxed 144 more starts. DFT relaxed 5 of the proposed structures.", "known_errors": ["Against 9 binding energies of H, O and small molecules on Ru, Rh and Ir, derived from measurements, the mean absolute error was 0.33 eV (29% of the mean size) in rev-vdW-DF2, 0.49 (43%) in r²SCAN+rVV10, 0.33 (29%) in optB88-vdW and 0.29 (25%) in RPBE. In rev-vdW-DF2, all of them were too strong. RPBE's error is mostly that of NH₃ and two alkanes, which it binds too weakly or not at all. In rev-vdW-DF2, 7 differences between them of over 0.2 eV (0.61 on average) were 25% off, and 100% had the right sign. So rev-vdW-DF2 missed our pass mark (0.2 eV and 25%, with differences under 50% off and 85% right in sign). Trends between faces are barely tested. No measured case had a halogen, a precursor or a large ligand, or was on Mo or a compound.", "In all 26 whole reactions that were checked against tabulated enthalpies (of metal halides, carbonyls and RuO₄), all four methods put the way from the gaseous precursor to the film too far uphill, by a mean 1.6 to 1.9 eV a molecule (47% to 57% of the mean size). Their spread doesn't show this error, and how it's shared among the steps is unknown.", "A random 75 early fragments were searched again, about three times as hard and from another seed. In rev-vdW-DF2 that found a state over 0.1 eV lower (3% of a mean formation energy) in 6 of them, by at most 0.8 eV. The larger ones among them had had about 50 to 65 starts on PET-MAD, where later ones have 112."], "first_starts_that_became_something_else_on_PET-MAD": {"Ta(NCO)(Cp)*": 4, "Ta([O][C]12[CH]3[CH][CH]1[CH]2[CH]3)N*": 2, "TaH(cyclo[CCHCHCHCH])N(CO)*": 2, "TaCpN* + CO*": 1, "others": 1}, "formation_energy_eV": {"reaction": "Ta(solid) + 6 CH4(g) + H2O(g) + NH3(g) → TaCpN(CO)* + 12 H2(g)", "rev-vdW-DF2": 3.28, "r²SCAN+rVV10": 3.92, "optB88-vdW": 3.01, "RPBE": 5.68, "range": "2.67 eV, 67% of their mean size (0.91 eV without RPBE)", "signs": "agree"}, "in_rev-vdW-DF2": {"bonded": "Ta to 2 N and 4 Ta; C to 2 Ta; O to 1 Ta; N to 2 Ta", "bonds_to_the_slab_Å": {"Ta1–N(s)": [2.02, 2.41], "Ta1–Ta(s)": [2.91, 3.14, 3.26, 3.66], "C12–Ta(s)": [2.21, 2.27], "O13–Ta(s)": [2.06], "N14–Ta(s)": [1.96, 2.31]}, "own_bonds_Å": {"Ta1–C2": 2.41, "Ta1–C4": 2.43, "C2–C4": 1.42, "Ta1–C6": 2.45, "C4–C6": 1.42, "Ta1–C8": 2.45, "C6–C8": 1.42, "Ta1–C10": 2.42, "C2–C10": 1.43, "C8–C10": 1.42, "Ta1–C12": 2.15, "C12–O13": 1.34, "Ta1–N14": 2.05}, "bader_charge_e": -1.18, "bader_charges_e": {"Ta1": 2.06, "C2": -0.15, "C4": -0.13, "C6": -0.16, "C8": -0.11, "C10": -0.16, "C12": -0.35, "O13": -1.1, "N14": -1.45}, "work_function_eV": {"clean": 4.28, "with_it": 3.99}, "d_band_centre_of_the_bonded_atoms_when_clean_eV": 0.92, "largest_move_of_a_slab_atom_Å": 0.17, "wavenumbers_cm-1": "52 56 80 103 139 162 183 253 280 291 307 324 449 461 480 595 601 626 688 805 815 821 831 834 896 901 1004 1006 1050 1058 1119 1126 1248 1354 1360 1422 1426 3131 3132 3146 3160 3164", "poses_and_their_eV_above_it_on_the_structures_mesh": [["Ta to 2 N and 4 Ta; C to 2 Ta; O to 1 Ta; N to 2 Ta", 0.0], ["Ta to 1 N and 2 Ta; C to 3 Ta; O to 2 Ta; N to 1 Ta", 0.26], ["Ta to 2 N and 3 Ta; C to 2 Ta; O to 1 Ta; N to 2 Ta", 0.29]], "structure_Å": "Ta1 0.00 0.00 1.28; C2 -1.50 -0.17 3.16; H3 -2.57 -0.12 2.96; C4 -0.67 0.96 3.42; H5 -1.00 2.00 3.43; C6 0.66 0.49 3.59; H7 1.54 1.11 3.76; C8 0.65 -0.92 3.46; H9 1.52 -1.57 3.48; C10 -0.68 -1.33 3.18; H11 -1.01 -2.35 3.00; C12 -1.48 1.45 0.72; O13 -2.54 2.00 1.32; N14 1.75 -0.92 0.77; Ta(s) -1.41 0.32 -1.25; Ta(s) 0.68 -2.26 -0.78; Ta(s) 0.54 2.93 -0.85; N(s) 0.62 0.89 -0.87; Ta(s) 2.74 0.25 -0.46; N(s) -0.96 -1.34 0.12; Ta(s) -2.54 2.96 -0.50"}, "run_times": ["a search for a fragment's poses with the learned potential PET-MAD (110 atoms): 804 s on 16 vCPUs (AMD EPYC).", "relaxations with a learned potential, and not DFT (110 atoms): 36 s on one shared H100.", "rev-vdW-DF2 relaxation of a slab, 6 runs (96 to 110 atoms): 72 to 2,149 s each on 16 vCPUs (AMD EPYC, Intel Xeon).", "rev-vdW-DF2 single point on a slab, with a search for lower electronic states, 3 runs (96 to 110 atoms): 88 to 1,101 s each on 16 vCPUs (AMD EPYC, Intel Xeon).", "r²SCAN+rVV10 single point on a slab, with a search for lower electronic states, 2 runs (96 to 110 atoms): 280 to 638 s each on 16 vCPUs (AMD EPYC, Intel Xeon).", "optB88-vdW single point on a slab, with a search for lower electronic states, 2 runs (96 to 110 atoms): 127 to 156 s each on 16 vCPUs (AMD EPYC, Intel Xeon).", "RPBE single point on a slab, with a search for lower electronic states, 2 runs (96 to 110 atoms): 103 to 147 s each on 16 vCPUs (AMD EPYC, Intel Xeon).", "rev-vdW-DF2 force constants of an adsorbate by finite differences in the DFT code, 3 runs (110 atoms): 834 to 2,066 s each on 16 vCPUs (AMD EPYC, Intel Xeon)."]}